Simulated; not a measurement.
{"formula": "Ba(H2PO2)2", "space_group": "Ccce", "property": "refractive index and optical absorption", "method": {"name": "r²SCAN+rVV10 by independent particles, moved to HSE06's gap, without excitons, local fields, phonons or spin–orbit coupling", "program": "dft", "known_error": "In our tests on 54 crystals with direct gaps over 1.2 eV, it missed the refractive index measured below the gap by 3% on average, while Abbe numbers were about a quarter too high, and absorption near the edge was often only half the measured."}, "notes": ["Local fields would lower the index and the absorption most for light polarised perpendicular to its layers. In our tests on four layered semiconductors, that index less the one within the layers was 0.2 to 0.6 too high, so a large birefringence may be half the real one, and a small one many times too small or of the wrong sign.", "The onsets share the error of HSE06's gap. In our tests on 19 crystals other than halides to which it gave over 6 eV, HSE06 missed the measured gap, mostly an edge of absorption, by 0.65 eV on average, and was usually too narrow.", "Coordinates of k are in the reciprocal axes of the conventional cell.", "The remaining notes are on the crystal's structure and ground state.", "The gap in r²SCAN+rVV10 is typically 20 to 30% too narrow, by our tests."], "values": {"refractive_index_at_long_wavelengths": 1.64, "electronic_permittivity": 2.69, "refractive_index_at_589_nm": 1.66, "refractive_index_at_589_nm_by_polarisation": {"along a": 1.66, "along b": 1.65, "along c": 1.65}, "birefringence_at_long_wavelengths": 0.013, "birefringence_at_589_nm": 0.013, "abbe_number": 57, "onset_of_direct_absorption_at_1_per_μm_eV": 7.12, "onset_above_band_gap_eV": 0.54, "onset_of_direct_absorption_at_10_per_μm_eV": 7.59, "direct_absorption_at_589_nm_per_μm": 0, "efficiency_of_an_ideal_solar_cell_0.5_μm_thick_by_direct_absorption_percent": 0.0}, "structure": {"origin_choice": 2, "cell": {"a": 6.259, "b": 15.062, "c": 6.125}, "sites": [["Ba", "4a", 0, 0.25, 0.25], ["H", "16i", 0.1208, 0.0436, 0.6195], ["P", "8f", 0, 0.6021, 0.25], ["O", "16i", 0.1497, 0.1543, 0.896]], "relaxed_in": "r²SCAN+rVV10", "starting_structure": "a measured one from the Crystallography Open Database"}, "ground_state": {"method": "r²SCAN+rVV10", "program": "dft", "energy_above_hull_meV_per_atom": 53, "magnetic_order": "none"}, "notes_on_the_results": {"notes": ["Every transition is moved up by 1.12 eV, which makes the least direct gap 6.78 eV, as in HSE06. The band gap in HSE06 is 6.58 eV, and without phonons nothing is absorbed between the two.", "The transition across r²SCAN+rVV10's least direct gap, at the zone-boundary point k = (0, 1, 0), is forbidden or nearly so: its Kane energy 2|p|²/m is under 0.01 eV. The first transition at that point whose mean Kane energy is 1 eV or more lies 0.66 eV higher.", "Direct absorption that is under 1 per μm, but can still matter in a thick piece, begins at the least direct gap of 6.78 eV.", "Some polarisation reaches 1 per μm at 7.09 eV, and at 7.42 eV all of them do, a spread of 0.33 eV. By axis, it is first reached at 7.09 eV along a, 7.29 eV along b and 7.42 eV along c.", "Up to 14 eV, the mean ε₂, smoothed, has peaks of 2.7 at 9.4 eV and 3.9 at 11.6 eV."]}, "run_times": {"this_property": ["HSE06 single point with band energies (22 atoms, 3×3×3 k-mesh, bands at 6 k-points): 20 s on 16 vCPUs (AMD EPYC).", "r²SCAN+rVV10 single point with independent-particle optics, 2 runs (22 atoms, 75 k-points): 26 s (1 k-point for the optics, 54 empty bands) and 4.4 min (78 empty bands) on 4 vCPUs (AMD EPYC).", "Together these used 25 vCPU-minutes."]}}